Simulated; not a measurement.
{"formula": "BaAuH2", "space_group": "P2_1/c", "property": "spin–orbit splittings at the band edges", "method": {"name": "r²SCAN with spin–orbit coupling", "program": "dft", "known_error": "In our tests on 11 semiconductors with no atom heavier than tellurium, r²SCAN's split-off energies were typically 5% under the measured ones (in Carrier and Wei, arXiv:cond-mat/0403409), while its gaps are usually too narrow, and its spin splittings have had only one test against measurement (Sakano et al., arXiv:1205.3005)."}, "notes": ["The bands, and so the gap, were made self-consistent with spin–orbit coupling, with no atom moved.", "The crystal has an inversion, which with time reversal keeps every level twofold, so no band's spins are split.", "Coordinates of k are in the reciprocal axes of the conventional cell.", "The remaining notes are on the crystal's structure and ground state.", "The gap in r²SCAN is typically 20 to 30% too narrow, by our tests."], "values": {"r²SCAN_gap_without_the_coupling_eV": 1.33, "r²SCAN_gap_with_the_coupling_eV": 1.34, "valence_top_at": "Γ", "conduction_bottom_at": "near k = (0.47, 0.38, −0.27)", "valence_spin_splitting_meV": 0, "valence_spin_splitting_coefficient_α_eV_Å": 0, "conduction_spin_splitting_meV": 0, "conduction_spin_splitting_coefficient_α_eV_Å": 0}, "structure": {"cell": {"a": 4.93, "b": 7.187, "c": 8.388, "beta": 91.94}, "sites": [["Ba", "4e", 0.2342, 0.1369, 0.1636], ["Au", "4e", 0.3044, 0.6094, 0.045], ["H", "4e", 0.0749, 0.7332, 0.5996], ["H", "4e", 0.2817, 0.036, 0.8407]], "relaxed_in": "r²SCAN", "starting_structure": "a calculated one from the Alexandria database"}, "ground_state": {"method": "r²SCAN", "program": "dft", "energy_above_hull_meV_per_atom": 15, "magnetic_order": "none"}, "notes_on_the_results": {"notes": ["Without the coupling, neither edge is a threefold level that lies clear of the other bands, so no split-off energy is given."]}, "run_times": {"this_property": ["r²SCAN+SOC single point with band energies (16 atoms, 32 k-points, with a search for the band edges over many further k-points): 30 s on 16 vCPUs (Intel Xeon)."]}}